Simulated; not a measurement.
{"formula": "NaNiO2", "space_group": "C2/m", "property": "lattice thermal conductivity", "of": {"temperature_K": 600}, "method": {"name": "the phonons' Boltzmann equation with three-phonon, four-phonon and isotope scattering but none by spins, and wave-like tunnelling between branches, on forces from r²SCAN+U", "program": "The DFT code, phono3py 4.13 and FourPhonon 1.3, with our own scripts for the force constants", "known_error": "In our test of r²SCAN near 300 K on 44 crystals that are bonded in three dimensions, it lay typically 13% above single crystals' measured values and 50% above polycrystals', and one in ten was off by a factor of 2. None of those was a metal or a magnet, or held hydrogen."}, "notes": ["The conductivity is a mean over directions, for the perfect lattice as it is at 0 K, whether or not that survives to this temperature.", "The force constants were fitted to the forces in 140 randomly displaced supercells, with Born charges found by perturbation theory with PBEsol+U, on the crystal as relaxed in that, with a U of 6.2 eV on Ni.", "The forces are those of the antiferromagnetic state that was calculated, at 0 K. Heat that the spins carry is left out, and so is their scattering of phonons. That scattering would lower the lattice's part, above all where the spins are disordered. In our test at 300 K, MnF₂, MnO and MnTe, and NiO and Fe₂O₃ with a U, came out at 0.7 to 1.4 times their measured conductivities, but Cr₂O₃ at 3.4 times.", "The strongest bonds set the cubic forces' share, which says little of a loosely held atom.", "The carriers' medians are weighted by the heat that each mode carries, and that of the free path needn't be the product of the other two. These medians follow whichever modes still carry the heat, so more scattering can raise them.", "The carriers' speed along a direction is only its part that way, and the figures that name no direction are of the mean.", "Branches are counted from the lowest at each wavevector.", "The phonons' mesh has 3,762 wavevectors, and a listed mode's share of the heat is that of all its equivalent wavevectors together. The modes nearest Γ also stand for the longer waves that the mesh misses, so their shares, and those of the lowest frequencies, depend on the mesh.", "Tunnelling between branches is in the conductivity, and is left out of the shares of the heat and of the medians.", "The heat capacity and the diffusivity too are the vibrations' alone.", "Wavevectors q are in the reciprocal axes of the conventional cell.", "The remaining notes are on the crystal's structure and ground state.", "In our tests on oxides, the gap in r²SCAN with a U missed measured ones by 0.5 eV on average, and was about as often too wide as too narrow.", "r²SCAN+U can choose the wrong magnetic order, or give one to a crystal that really has none."], "structure": {"cell": {"a": 5.338, "b": 2.831, "c": 5.572, "beta": 110.92}, "sites": [["Na", "2a", 0, 0, 0], ["Ni", "2d", 0, 0.5, 0.5], ["O", "4i", 0.2136, 0, 0.6975]], "relaxed_in": "r²SCAN+U (U = 2.4 eV on Ni)", "starting_structure": "a measured one from the Crystallography Open Database"}, "values": {"conductivity_W_per_m_K": 7.9, "conductivity_by_axis_W_per_m_K": {"a": 5.8, "b": 14, "c": 3.9}, "principal_conductivities_W_per_m_K": [3.8, 5.9, 14], "isotopically_pure_conductivity_W_per_m_K": 7.9, "conductivity_in_100_nm_grains_W_per_m_K": 6.8, "conductivity_by_axis_within_one_100_nm_grain_W_per_m_K": {"a": 5.0, "b": 12, "c": 3.1}, "frequency_below_which_heat_is_carried_in_100_nm_grains_cm-1": {"50%": 167, "90%": 364}, "percent_of_heat_by_the_lowest_three_branches_in_100_nm_grains": 67, "lattice_thermal_diffusivity_mm2_per_s": 2.0, "isochoric_heat_capacity_MJ_per_m3_K": 3.93, "heat_carriers": {"median_free_path_nm": 7.1, "median_speed_km_per_s": 3.7, "median_lifetime_ps": 1.8, "percent_of_heat_capacity_that_carries_half_the_heat": 3.6}, "heat_carriers_along_the_best_direction": {"median_speed_km_per_s": 3.2, "median_lifetime_ps": 1.5, "percent_of_heat_capacity_that_carries_half_the_heat": 3.7}, "heat_carriers_along_the_worst_direction": {"median_speed_km_per_s": 2.4, "median_lifetime_ps": 3.7, "percent_of_heat_capacity_that_carries_half_the_heat": 0.53}, "frequency_below_which_heat_is_carried_cm-1": {"50%": 151, "90%": 343}, "percent_of_heat_by_frequency_cm-1": {"0 to 50": 11, "50 to 100": 18, "100 to 150": 20, "150 to 200": 16, "200 to 250": 14, "250 to 300": 7, "300 to 350": 4, "350 to 400": 2, "400 to 450": 2, "450 to 500": 2, "over 500": 4}, "percent_of_heat_by_branch": {"1": 22, "2": 24, "3": 25, "4": 9, "5": 5, "6": 5, "7 to 12": 10}, "modes_that_carry_the_most_heat": [{"branch": 3, "at": "q = (0, 1/19, 0)", "equivalent_wavevectors": 2, "frequency_cm-1": 51, "speed_km_per_s": 8.1, "lifetime_ps": 20, "percent_of_heat": 1.8}, {"branch": 3, "at": "q = (1/11, 1/19, −1/9)", "equivalent_wavevectors": 4, "frequency_cm-1": 65, "speed_km_per_s": 6.9, "lifetime_ps": 15, "percent_of_heat": 1.7}, {"branch": 2, "at": "q = (0, 1/19, 1/9)", "equivalent_wavevectors": 4, "frequency_cm-1": 43, "speed_km_per_s": 4.5, "lifetime_ps": 25, "percent_of_heat": 1.2}, {"branch": 3, "at": "q = (0, 0, 1/9)", "equivalent_wavevectors": 2, "frequency_cm-1": 47, "speed_km_per_s": 6.5, "lifetime_ps": 19, "percent_of_heat": 1.2}, {"branch": 1, "at": "q = (1/11, 0, −1/9)", "equivalent_wavevectors": 2, "frequency_cm-1": 26, "speed_km_per_s": 3.5, "lifetime_ps": 61, "percent_of_heat": 1.1}, {"branch": 3, "at": "q = (1/11, 2/19, −1/9)", "equivalent_wavevectors": 4, "frequency_cm-1": 107, "speed_km_per_s": 7.6, "lifetime_ps": 8.9, "percent_of_heat": 1.0}, {"branch": 3, "at": "q = (1/11, 0, 0)", "equivalent_wavevectors": 2, "frequency_cm-1": 40, "speed_km_per_s": 6.6, "lifetime_ps": 16, "percent_of_heat": 0.9}, {"branch": 2, "at": "q = (1/11, 1/19, 0)", "equivalent_wavevectors": 4, "frequency_cm-1": 37, "speed_km_per_s": 4.2, "lifetime_ps": 21, "percent_of_heat": 0.9}], "heat_capacity_weighted_anharmonic_linewidth_percent_of_frequency": 3.7, "cubic_forces_at_classical_thermal_displacements_percent_of_harmonic": 21, "four_phonon_percent_of_heat_carrying_phonons_scattering": 14, "tunnelling_percent_of_conductivity": 5}, "ground_state": {"method": "r²SCAN+U", "program": "dft", "energy_above_hull_meV_per_atom": 0, "magnetic_order": "antiferromagnetic"}, "notes_on_the_results": {"notes": ["The direction of the lowest principal value lies 9° from the normal to a and b.", "The conductivity would be 19% higher without four-phonon scattering, and 3% lower in the relaxation-time approximation.", "Our own correction for the longest sound waves, which phono3py's mesh samples poorly, gives 6% of the conductivity.", "The grains' walls are taken to scatter every phonon. The conductivity in grains includes 0.37 W/(m K) of tunnelling, which was calculated again with the walls' scattering added to the modes' widths. The values by axis within one grain include tunnelling.", "Tunnelling isn't calculated again for the mean values without four-phonon scattering and with one isotope of each element, but is held at 0.37 W/(m K).", "By the fitted force constants, the lowest optical mode at Γ is 196 cm⁻¹, moving the atoms mostly along a, with 75% of its kinetic energy on Na and 24% on Ni; and the lowest mode of the waves that double the cell, at q = (0, 0, 1/2), is 92 cm⁻¹, moving the atoms mostly along a, with 73% of its kinetic energy on Ni and 27% on O. A mode can be low because its atoms are heavy, so these shares needn't show which atom is held most loosely.", "A separate calculation of its harmonic spectrum, by frozen waves, found no imaginary mode at its own wavevectors."]}, "run_times": {"this_property": ["Drawing of randomly displaced supercells: 2 s on 4 vCPUs (AMD EPYC).", "r²SCAN+U single point, 129 runs (spin-polarised): from 15 s (24 atoms, 18 k-points) to 4.7 min (40 atoms, 18 k-points) on 4 vCPUs, summing to 1.9 h.", "r²SCAN+U single point, 15 runs (spin-polarised): from 8 s (24 atoms, 3×3×3 k-mesh) to 37 s (32 atoms, 18 k-points) on 16 vCPUs, summing to 4.0 min.", "PBEsol+U single point, 6 runs (8 atoms, spin-polarised): from 3 s (60 k-points, light settings) to 12 s (432 k-points) on 4 vCPUs, summing to 45 s.", "PBEsol+U search for the lowest filling of the orbitals, 2 runs (8 atoms, 45 k-points, spin-polarised, light settings): 3 to 4 s each on 4 vCPUs (Intel Xeon).", "PBEsol+U relaxation (8 atoms, 240 k-points, spin-polarised, 6 steps): 22 s on 4 vCPUs (Intel Xeon Platinum 8488C).", "PBEsol+U single point with band energies, 3 runs (8 atoms, 432 k-points, spin-polarised): from 10 s (bands at 44 k-points) to 27 s (bands at 428 k-points) on 4 vCPUs, summing to 52 s.", "PBEsol+U DFPT permittivity and Born charges with their ground state (8 atoms, 432 k-points, 864-point k-mesh for the field's response in a reduced basis, 1,440-point k-mesh for the sum of the electric susceptibility, spin-polarised): 2.9 min on 16 vCPUs (AMD EPYC).", "phono3py and FourPhonon, phonon Boltzmann transport with three-phonon scattering and randomly sampled four-phonon processes, after a fit of force constants to given forces (4 atoms, 3,762 three-phonon q-points): 6.8 min on 16 vCPUs (AMD EPYC).", "Together these used 11 vCPU-hours."]}}